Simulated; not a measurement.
{"formula": "Ag5In2O6", "space_group": "P-31m", "property": "magnetic ground state among collinear orders", "method": {"name": "r²SCAN", "program": "dft", "known_error": "On oxides and halides that come out as metals without a U in our tests, it told rightly whether a magnet has a net moment or is an antiferromagnet in 25 of 44, and gave moments to 32 of 38 that have no magnetic order. Its competing phases and elements may have used any of our builds. Put on one zero, their energies agreed within 0.13 meV per atom in nine of ten, but about one magnetic run in fifty ended in another state."}, "caution": "Some of these results are doubtful; see the notes after them.", "values": {"magnetic_order": "none", "kind_of_order_is_decided_in_this_method": true, "net_moment_μB_per_formula_unit": 0.0}, "structure": {"cell": {"a": 5.821, "c": 6.263}, "sites": [["Ag", "2e", 0, 0, 0.2337], ["Ag", "3f", 0.5, 0, 0], ["In", "2d", "1/3", "2/3", 0.5], ["O", "6k", 0.3816, 0, 0.3095]], "relaxed_in": "r²SCAN", "starting_structure": "a calculated one from the Open Quantum Materials Database"}, "ground_state": {"method": "r²SCAN", "program": "dft", "energy_above_hull_meV_per_atom": 26}, "notes_on_the_results": {"notes": ["No lower state came from starting with parallel or opposed spins. The relaxation ended with a net 0.26 μB in its cell of 13 atoms, which counts as only a trace, so the final run had no spin.", "By the formula's charges, there are holes on its Ag or its anions, which r²SCAN may spread too far. So the real crystal may have moments or a gap, as most other salts with such holes do in our calculations."]}}